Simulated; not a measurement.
{"material": "amorphous SiO₂/largely crystalline HfO₂ with an oxide layer of 50% Ag and 50% Dy", "family": "dipole layers between amorphous silica and largely crystalline hafnia", "design": {"dopant": "Ag", "codopant": "Dy", "share": 50}, "added_cations_1e14_per_cm2": {"Ag": 3.63, "Dy": 3.63}, "method": "Learned potentials made this structure. NEP89 quenched the two films, and PET-MAD relaxed them, and then, with every mass set to 25 u, melted the middle of the stack at 5000 K, held it at 3200 K for 4.5 ps, cooled it to 1400 K in 9 ps and then to 100 K, and relaxed it. r²SCAN in our DFT code at 500 eV (PAW, Γ point, dipole correction) then relaxed it for up to 12 steps, towards 0.12 eV/Å. Atoms tagged 0 stayed where the potentials put them, and those tagged 2 moved as one body. The undoped stacks' and crystalline oxides' values were calculated beforehand in our DFT code, with the same PAW files. A threshold shift is the vacuum step of a blank, which is the same stack with a layer of HfO₂, less this stack's. The learned potential is poor for open 4f shells, so it melted Y in place of Dy, and only the DFT relaxation tells the two apart. There Dy is trivalent, with its 4f electrons held in the core, so their levels are left out of the gap.", "check_against_measurements": "This method missed its check: for six elements, differences between mean shifts were 0.32 V off, where 0.25 was allowed and predicting no change gives 0.44. That supports a large change's direction, and not its size. The other quantities are unchecked. No measured shift was compared for Ag. Measured with Dy alone, in other stacks: about −0.25 V from a 1 nm cap, of which an unknown share reached the interface (Van Elshocht et al., Journal of Vacuum Science and Technology B 27, 209, 2009).", "limits": "There is no silicon channel, gate metal or fixed charge, and the layer was put at the interface by hand. The potentials have no explicit long-range electrostatics. PET-MAD's energies favour large dipoles more than r²SCAN's do, so it probably exaggerates differences between layers. The slab's free faces can set its gap. The melt's height is fixed by an assumed volume for each oxide, which the added thickness mostly repeats.", "note": "This is one small glass. Its step scatters from glass to glass by 0.6 to 1.2 V, depending on the layer, so only the mean of many is a prediction. A state's shares are as our DFT code divides it among the atoms, and another division would give other shares.", "caution": "Some of these results are doubtful; see the notes after them.", "zero_of_the_shifts": "The blank only adds HfO₂ to HfO₂, which should shift nothing, yet its vacuum step lies 0.26 ± 0.05 V from that of the stack with no layer, for an unknown cause. So the zero of these shifts is unsure by about that much, and those from the blank were mostly more negative than the measured ones.", "threshold_shift_of_all_cells_V": {"mean": -0.834, "standard_error": 0.084, "cells": 120, "mean_from_the_stack_with_no_layer": -0.566}, "r2SCAN": {"vacuum_step_hafnia_less_silica_eV": -0.962, "slab_gap_eV": 2.774, "highest_filled_state_shares": {"O": 0.48, "Si": 0.01, "Hf": 0.03, "Ag": 0.47, "Dy": 0.01}, "lowest_empty_state_shares": {"O": 0.45, "Si": 0.04, "Hf": 0.03, "Ag": 0.46, "Dy": 0.02}, "threshold_shift_V": -0.598, "largest_force_left_eV_per_angstrom": 0.187, "dopants": {"Ag": {"effective_coordination_number": 2.73, "oxygen_bond_angstrom": 2.302, "share_of_its_oxygens_on_Si": 0.5, "share_of_its_oxygens_on_Hf": 0.5}, "Dy": {"effective_coordination_number": 5.39, "oxygen_bond_angstrom": 2.267, "share_of_its_oxygens_on_Si": 0.39, "share_of_its_oxygens_on_Hf": 0.61}}, "Si_O_Si_bridges": 45, "oxygens_on_one_Si": 6, "O_O_bonds": 0}, "structure_from_the_learned_potentials": {"cell_angstrom": [10.5, 10.5, 28.0], "elements": "O O Si O O O O Si Si O O Si O O O Si O O Si Si Si O O Si O O O Si O O Si Si O O O O O Si Si O O O Si Si O O Si O O Si O O O O O O O O O Si O Si Si O O O O Si Si O O Si O Hf O Hf O Hf Hf O O Hf Hf O O O O Hf O O O O O O O Hf O Hf O Hf O Hf O O Hf O O Hf O O O Hf O Hf O O O O O Hf O O O Hf O O O O Hf Hf O Hf Hf Hf O O O Hf O O O O O Hf Ag O O O O Ag Ag O Dy Dy O Dy Ag Dy O O", "tags": "0111010001010011100100100000110011000100101011101110101000011010111101111122111211212222112221121111121221112222222211111211121212211212222112221111111111111111", "positions_angstrom": [[2.293, 9.936, 6.997], [9.192, 0.239, 11.238], [5.609, 7.499, 11.946], [2.654, 5.87, 10.364], [10.026, 10.475, 7.202], [9.463, 6.091, 12.601], [7.614, 9.796, 5.893], [3.198, 8.731, 6.402], [0.568, 2.601, 8.47], [5.289, 2.964, 12.291], [9.346, 1.275, 5.105], [3.785, 9.536, 10.742], [1.461, 1.271, 8.478], [9.196, 4.045, 5.236], [6.755, 0.334, 10.451], [6.472, 5.794, 9.596], [4.852, 7.034, 13.263], [6.15, 9.936, 8.049], [1.002, 10.329, 7.896], [7.704, 0.882, 11.637], [3.392, 6.002, 7.278], [3.493, 7.612, 7.555], [7.32, 0.488, 13.128], [0.441, 7.893, 5.602], [5.853, 1.203, 6.087], [0.282, 7.858, 7.244], [1.754, 5.787, 7.345], [6.083, 5.442, 6.544], [6.226, 4.227, 10.029], [4.269, 0.196, 9.704], [0.398, 6.431, 8.054], [9.341, 2.633, 6.026], [7.116, 4.871, 12.404], [3.358, 3.498, 10.78], [2.081, 8.043, 5.33], [0.166, 2.857, 6.928], [4.703, 9.292, 5.92], [2.844, 4.464, 9.596], [6.062, 10.117, 6.432], [10.09, 9.16, 5.021], [3.446, 4.565, 13.437], [6.029, 2.026, 8.548], [1.819, 7.24, 10.574], [9.2, 10.286, 5.797], [0.404, 9.876, 9.425], [1.408, 3.834, 9.094], [1.931, 0.883, 12.319], [9.614, 5.577, 7.458], [1.07, 1.392, 11.083], [3.709, 3.414, 12.386], [9.821, 2.04, 9.382], [6.267, 6.156, 7.987], [2.815, 8.442, 10.048], [4.55, 5.86, 6.077], [2.941, 10.18, 11.983], [10.116, 6.56, 5.09], [7.469, 5.895, 5.771], [5.995, 3.833, 6.548], [8.076, 2.392, 7.005], [5.791, 0.536, 9.196], [7.236, 7.515, 12.259], [9.087, 5.544, 5.882], [10.368, 0.729, 10.218], [3.85, 4.76, 8.248], [0.953, 0.34, 13.474], [1.358, 7.647, 12.051], [5.449, 6.634, 10.544], [8.057, 6.117, 11.882], [6.465, 2.39, 7.03], [7.736, 2.505, 11.465], [0.524, 6.88, 9.589], [6.566, 3.622, 11.517], [6.478, 4.706, 19.148], [8.429, 0.664, 18.9], [4.754, 0.542, 20.97], [8.246, 1.804, 22.549], [1.241, 9.526, 17.389], [1.3, 5.859, 18.856], [3.071, 3.241, 17.661], [6.492, 2.955, 22.978], [4.638, 10.092, 17.281], [6.521, 8.794, 17.324], [9.992, 4.39, 21.446], [1.231, 1.909, 17.287], [4.753, 5.792, 20.964], [9.998, 0.513, 22.923], [1.242, 0.547, 20.965], [4.748, 7.051, 22.546], [2.925, 10.094, 15.276], [10.234, 8.554, 15.228], [10.001, 8.205, 22.976], [8.249, 8.52, 21.162], [4.75, 8.519, 21.157], [6.509, 10.166, 19.179], [8.309, 4.719, 17.186], [4.746, 1.804, 22.549], [10.138, 2.984, 15.511], [4.766, 6.117, 18.674], [8.092, 7.477, 17.147], [6.536, 3.536, 17.204], [8.4, 10.019, 17.27], [1.243, 1.805, 22.547], [2.838, 7.114, 18.415], [1.242, 3.271, 21.156], [1.245, 7.055, 22.542], [2.999, 9.834, 19.324], [1.328, 4.469, 17.404], [9.969, 3.299, 17.589], [6.502, 0.514, 22.92], [4.745, 3.266, 21.154], [2.995, 5.762, 22.908], [9.998, 9.642, 21.449], [8.241, 5.797, 20.965], [2.994, 4.385, 21.443], [8.243, 3.27, 21.158], [1.237, 5.795, 20.962], [3.408, 2.457, 15.854], [3.12, 4.675, 19.309], [6.43, 7.25, 18.996], [9.856, 8.628, 17.17], [5.123, 2.325, 18.034], [2.996, 8.202, 22.974], [4.676, 4.795, 17.046], [4.579, 0.66, 18.966], [9.946, 4.638, 19.282], [6.496, 5.762, 22.922], [10.225, 7.049, 18.431], [6.496, 8.204, 22.979], [3.111, 8.699, 16.936], [6.501, 9.637, 21.451], [8.254, 0.547, 20.967], [1.246, 0.54, 18.844], [8.183, 6.06, 18.7], [6.494, 4.389, 21.448], [6.307, 2.622, 15.497], [9.993, 2.956, 22.976], [2.996, 0.513, 22.916], [8.247, 7.052, 22.55], [2.994, 2.954, 22.974], [4.915, 7.474, 16.924], [9.996, 9.81, 19.308], [1.248, 8.522, 21.152], [9.992, 5.763, 22.918], [2.999, 9.638, 21.449], [9.66, 8.468, 11.939], [6.375, 9.596, 15.53], [2.895, 1.852, 19.118], [8.023, 2.274, 17.795], [7.976, 6.102, 10.212], [8.35, 1.982, 14.558], [8.353, 9.366, 14.325], [2.584, 7.38, 15.473], [1.56, 8.686, 14.021], [5.05, 0.803, 15.313], [10.101, 1.852, 19.082], [1.536, 1.67, 15.179], [9.757, 4.591, 14.11], [4.15, 5.975, 14.941], [5.081, 8.953, 11.48], [2.804, 2.11, 12.965]]}, "structure_after_r2SCAN": {"cell_angstrom": [10.5, 10.5, 28.0], "elements": "O O Si O O O O Si Si O O Si O O O Si O O Si Si Si O O Si O O O Si O O Si Si O O O O O Si Si O O O Si Si O O Si O O Si O O O O O O O O O Si O Si Si O O O O Si Si O O Si O Hf O Hf O Hf Hf O O Hf Hf O O O O Hf O O O O O O O Hf O Hf O Hf O Hf O O Hf O O Hf O O O Hf O Hf O O O O O Hf O O O Hf O O O O Hf Hf O Hf Hf Hf O O O Hf O O O O O Hf Ag O O O O Ag Ag O Dy Dy O Dy Ag Dy O O", "tags": "0111010001010011100100100000110011000100101011101110101000011010111101111122111211212222112221121111121221112222222211111211121212211212222112221111111111111111", "positions_angstrom": [[2.293, 9.936, 6.997], [9.175, 0.18, 11.182], [5.48, 7.52, 11.857], [2.68, 5.827, 10.33], [10.026, 10.475, 7.202], [9.426, 6.215, 12.566], [7.614, 9.796, 5.893], [3.198, 8.731, 6.402], [0.568, 2.601, 8.47], [5.424, 2.855, 12.164], [9.346, 1.275, 5.105], [3.769, 9.531, 10.553], [1.461, 1.271, 8.478], [9.196, 4.045, 5.236], [6.712, 0.376, 10.444], [6.472, 5.806, 9.592], [4.504, 7.266, 13.098], [6.15, 9.936, 8.049], [1.002, 10.329, 7.896], [7.731, 0.899, 11.573], [3.392, 6.002, 7.278], [3.493, 7.612, 7.555], [7.339, 0.552, 13.062], [0.441, 7.893, 5.602], [5.853, 1.203, 6.087], [0.282, 7.858, 7.244], [1.754, 5.787, 7.345], [6.083, 5.442, 6.544], [6.338, 4.219, 9.973], [4.22, 0.232, 9.563], [0.398, 6.431, 8.054], [9.341, 2.633, 6.026], [7.153, 4.844, 12.382], [3.449, 3.453, 10.709], [2.081, 8.043, 5.33], [0.166, 2.857, 6.928], [4.703, 9.292, 5.92], [2.868, 4.428, 9.575], [6.062, 10.117, 6.432], [10.09, 9.16, 5.021], [3.69, 4.54, 13.319], [6.029, 2.026, 8.548], [1.868, 7.2, 10.51], [9.2, 10.286, 5.797], [0.429, 9.871, 9.422], [1.418, 3.817, 9.099], [1.995, 0.87, 12.275], [9.614, 5.577, 7.458], [1.016, 1.391, 11.144], [3.863, 3.352, 12.293], [9.826, 2.026, 9.371], [6.267, 6.156, 7.987], [2.802, 8.416, 9.904], [4.55, 5.86, 6.077], [2.95, 10.154, 11.804], [10.116, 6.56, 5.09], [7.469, 5.895, 5.771], [5.995, 3.833, 6.548], [8.076, 2.392, 7.005], [5.777, 0.548, 9.172], [7.04, 7.458, 12.341], [9.087, 5.544, 5.882], [10.367, 0.718, 10.214], [3.85, 4.76, 8.248], [1.248, 0.235, 13.534], [1.496, 7.582, 11.998], [5.364, 6.548, 10.529], [7.993, 6.183, 11.906], [6.465, 2.39, 7.03], [7.884, 2.514, 11.368], [0.528, 6.854, 9.588], [6.692, 3.599, 11.448], [7.288, 4.826, 18.758], [9.198, 0.771, 18.498], [5.558, 0.635, 20.566], [9.05, 1.897, 22.145], [1.971, 10.005, 16.836], [2.118, 5.98, 18.436], [3.877, 3.341, 17.302], [7.296, 3.048, 22.574], [5.482, 10.247, 16.881], [7.281, 8.859, 17.005], [10.796, 4.482, 21.042], [2.024, 2.252, 17.073], [5.557, 5.885, 20.56], [10.803, 0.606, 22.519], [2.046, 0.64, 20.561], [5.552, 7.144, 22.142], [3.781, 10.033, 14.881], [10.964, 8.5, 14.932], [10.805, 8.298, 22.572], [9.053, 8.613, 20.759], [5.555, 8.612, 20.753], [7.304, 10.255, 18.811], [9.077, 4.85, 16.769], [5.551, 1.897, 22.145], [10.874, 2.961, 15.196], [5.547, 6.218, 18.341], [8.902, 7.61, 16.848], [7.296, 3.64, 16.814], [9.172, 10.155, 16.86], [2.047, 1.897, 22.144], [3.66, 7.267, 18.233], [2.047, 3.364, 20.752], [2.049, 7.148, 22.139], [3.778, 9.92, 18.833], [2.24, 4.721, 16.895], [10.72, 3.421, 17.199], [7.306, 0.606, 22.516], [5.55, 3.359, 20.75], [3.799, 5.855, 22.504], [10.803, 9.734, 21.045], [9.046, 5.89, 20.562], [3.798, 4.478, 21.04], [9.047, 3.363, 20.754], [2.041, 5.888, 20.559], [4.215, 2.313, 15.605], [3.91, 4.763, 18.935], [7.215, 7.347, 18.64], [10.651, 8.752, 16.831], [5.938, 2.542, 17.821], [3.8, 8.295, 22.57], [5.416, 4.901, 16.658], [5.399, 0.804, 18.559], [10.771, 4.76, 18.859], [7.3, 5.855, 22.518], [11.064, 7.196, 18.071], [7.3, 8.296, 22.575], [3.888, 8.873, 16.753], [7.306, 9.73, 21.048], [9.058, 0.639, 20.563], [2.01, 0.76, 18.497], [8.986, 6.158, 18.316], [7.298, 4.482, 21.044], [7.046, 2.584, 15.209], [10.798, 3.049, 22.572], [3.8, 0.606, 22.512], [9.052, 7.145, 22.146], [3.799, 3.046, 22.57], [5.599, 7.605, 16.654], [10.8, 9.924, 18.903], [2.052, 8.614, 20.748], [10.796, 5.856, 22.514], [3.803, 9.73, 21.045], [9.85, 8.403, 11.82], [7.115, 9.446, 15.162], [3.712, 1.948, 18.785], [8.793, 2.423, 17.462], [7.929, 6.224, 10.233], [9.06, 1.958, 14.354], [9.077, 9.484, 14.189], [3.053, 7.457, 15.528], [2.328, 8.612, 13.779], [5.868, 0.72, 14.767], [10.838, 1.971, 18.72], [2.333, 1.346, 15.155], [10.172, 4.639, 13.9], [4.385, 5.943, 14.835], [5.1, 8.958, 11.231], [2.954, 2.066, 12.858]]}, "notes_on_the_results": {"known_limit": "Where our DFT code holds a lanthanide's 4f shell in the core, it uses pslibrary's PAW files with an added f projector. That projector was set by agreement with VASP, so a repeat in VASP isn't wholly independent. "}, "run_times": ["melt and quench of 2 cells with the learned potential PET-MAD, 64 runs (160 atoms): 2,062 to 4,887 s each on 4 vCPUs (AMD EPYC, Intel Xeon).", "r²SCAN relaxation in our DFT code, 120 runs (160 atoms): 135 to 909 s each on 16 vCPUs (AMD EPYC, Intel Xeon).", "HSE06 single point in our DFT code, 3 runs (160 atoms): 547 to 818 s each on 16 vCPUs (AMD EPYC)."]}